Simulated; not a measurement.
{"subject": "A step of wet etching: the Si–H bond of SiHF₂–H, attacked in water by H₂O₂, as an oxidant, with 3 further water molecules", "context": "The molecule can be a dissolved product of etching. The etchant is met in peroxide baths. Clusters and etchants are crossed systematically, so this needn't be a workable etch, and one step's rate isn't a film's etch rate.", "cluster_smiles": "F[SiH:1](F)[H:2]", "etchant_smiles": "[OH:3][OH:4]", "numbered_atoms": "1 is the centre, 2 leaves it, and 3 or an atom like it attacks, and parts from 4. Protons on N, O, S and halogens are free to move, so the names are of the starting forms.", "total_charge": 0, "method": {"search": "A learned potential (OrbMol-v2), with a correction for the solvent that we fitted to DFT, searched at random for the complexes, intermediates and saddles, with protons passing directly or by way of the other molecules. It kept only paths on which the named etchant breaks the named bond, though a water may bind the centre too, and which leave the cluster's other bonds whole. So an attack by another of the molecules, on another bond or on a capping group may be faster. Most of that search ran on a quicker network that we taught to copy the potential, which then refined the lowest. All structures are closed shells, so no path by way of radicals, or of the solid's own electrons and holes, was searched.", "structures_and_vibrations": "B3LYP-D4 in PySCF, in a C-PCM continuum of water with SMD's radii (but at least 2 Å for metals), then converged the lowest candidates, followed each saddle downhill to both its ends by relaxations in short steps, and gave the vibrations, by differences of its forces. Its basis is def2-SVP on H to F, and def2-TZVP on heavier atoms without the main groups' f functions, with diffuse functions on N, chalcogens and halogens. Every structure, vibration and energy here is from DFT or beyond. ", "energies": "Final energies are single points by PySCF, in the def2-TZVPD basis with density fitting, in SMD's continuum of water at 25 °C, with SMD18's radii for Br and I and at least 2 Å for each metal. Elements past Kr have def2's scalar-relativistic core potentials, and there is no other relativity, no spin–orbit coupling and no counterpoise correction. The second continuum is C-PCM, with 1.2 times the van der Waals radii (1.32 Å for H, and at least 2.4 Å for metals) and no surface tensions. The values in a vacuum are on the same structures. There most ions with two or more negative charges don't bind their last electrons, which only the basis holds in. CCSD(T) is a composite estimate of its basis limit in a vacuum, with ωB97M-V's solvation energy added: Hartree–Fock in quadruple zeta, MP2's correlation extrapolated from triple and quadruple zeta (both by PySCF), and Psi4's DLPNO-CCSD(T) less its local MP2 in triple zeta, with its normal cut-offs, but for a tight one on pairs and looser ones on triples. The bases are jun-cc-pV(n+d)Z for H, B to F and Al to Cl, cc-pwCVnZ for the d block, and aug-cc-pwCVnZ less its highest diffuse shell for the heavier p block, with core potentials from Cu on. The d block's outer cores and the heavier p block's d shells are correlated, and other cores are frozen. On 14 small reactions of ours, the local approximation was 0.014 eV (0.6% of their mean size) from canonical CCSD(T) on average, and at most 0.04 eV (3%), and bound every complex a little too weakly.", "charges_and_bond_orders": "Charges, Wiberg's bond orders (both in intrinsic atomic orbitals) and frontier levels are ωB97M-V's in SMD. Atoms are numbered by their lines in that point's own structure, and angles are in degrees.", "free_energies": "A free energy adds to each method's energy the zero-point and thermal terms of a rigid rotor and harmonic oscillator, with Grimme's free-rotor entropy for soft modes, at 1 mol/L. Each state is the lowest arrangement that was found for it, with no symmetry number or entropy of conformers, so values are for one bond. Changes of conformer and of hydrogen bonds, the moves of protons away from an intermediate's centre or within the reactants' and products' complexes, and a metal's uptake of water are all taken to be fast.", "barriers_and_rates": "The barrier is the largest rise in free energy along the path, from the separate reactants, their complex, or any intermediate that is reached before that rise's top. B3LYP-D4, with estimated thermal terms, judges which minima off the path are so reached. But where such a minimum seemed deep enough to raise the barrier, and its way in lay within about 30 kJ/mol of that top, ωB97M-V at 25 °C settles it for all methods. Every method's barrier is along the path that is lowest by ωB97M-V, which needn't be its own lowest. Rates are Eyring's, with no tunnelling or recrossing. The continuum is that of pure water at 25 °C at every temperature, which is a rough stand-in for a hot or concentrated bath, and its own entropy is counted in the energy. Bringing molecules together costs a gas's entropy here, so a barrier from the separate reactants probably grows too fast with temperature, by roughly 15 kJ/mol in 100 K, and these rates give no reliable activation energy."}, "known_errors": "These calculations missed their check against measurements, in every method. On 31 measured rates of molecules in water, ωB97M-V's barriers are 13 kJ/mol (17%) off on average, which is over a hundredfold in rate. It orders 49 of 53 clearly different pairs of molecules' rates rightly, but its differences are about as far off as the measured ones are large. Against 19 etch rates of Si, Ge and their compounds, each taken as one site's barrier, it's 27 kJ/mol (30%) off, and orders only 16 of 21 clear pairs rightly, so it doesn't predict selectivities. Its 22 activation energies are 30 kJ/mol (51%) too low on average. No molecule tested an oxidation, fluoride's attack on Si, or any bond of Si or Ge but Si–O, and nothing tested HfO₂, ZrO₂, a low-k film or any III–V compound but AlN. For Si–Si and Si–H bonds, ωB97M-V's barriers are 4 kJ/mol (5%) off on average against five etch rates of silicon, in baths with no oxidant. In our oxidations by peroxides, ωB97M-V is on average 14 kJ/mol (about 12% of the barrier) above CCSD(T) at 100 highest saddles whose O–O is over 1.7 Å, by up to 49, but on average level with it at 292 shorter ones. So a barrier with a long O–O is probably too high, and its choice between two mechanisms with unlike O–O lengths is unreliable. The products' complex is the lowest oxidised form that was found, which may lie further steps beyond the last saddle. In our own tests, three new searches in place of the one, with an earlier and less thorough way of following them up, moved 102 barriers by 4 kJ/mol (6%) on average, 13 of them by over 10, and by at most 26. Converging and vibrating the structures again in a triple-zeta basis on every atom moved 21 smaller cases' barriers by 1.2 kJ/mol (1.4%) on average, and by at most 4. The forces leave out the grid's response. Adding it, on a finer grid, moved 34 structures' free energies by 0.3 kJ/mol on average (0.4% of a typical barrier), and by at most 3.", "separate_reactants": {"about": "The zero of every level is the cluster alone at 1 mol/L, and the etchant together with its waters at 1 mol/L, each in the continuum.", "cluster": {"centre": "Si2", "centre's_charge": 1.54, "centre's_neighbours": [{"atoms": "Si2–H4", "group": "H, which leaves", "length_ang": 1.468, "bond_order": 0.89, "charge": -0.19}, {"atoms": "Si2–F1", "group": "F", "length_ang": 1.61, "bond_order": 0.64, "charge": -0.59, "hydrogen_bonds_accepted": 0, "angle_from_the_leaving_atom": 108}, {"atoms": "Si2–F3", "group": "F", "length_ang": 1.611, "bond_order": 0.64, "charge": -0.59, "hydrogen_bonds_accepted": 0, "angle_from_the_leaving_atom": 108}, {"atoms": "Si2–H5", "group": "H", "length_ang": 1.468, "bond_order": 0.89, "charge": -0.19, "angle_from_the_leaving_atom": 117}], "highest_filled_eV": -12.052, "lowest_empty_eV": 1.12}, "etchant_with_its_waters": {"molecules": "H₂O₂ + 3 H₂O", "highest_filled_eV": -10.452}}, "mechanism": "oxidation in several steps", "lowest_path_found": [{"point": "the reactants' complex", "molecules": "SiH₂F₂ + H₂O₂ + 3 H₂O", "free_energy_at_25_C_kJ_per_mol": {"ωB97M-V": 22.4, "PBE0-D3(BJ)": 23.7, "r²SCAN-D4": 20.7, "LC-ωPBE-D3(BJ)": 25.0, "CCSD(T)": 28.7, "ωB97M-V in C-PCM": 22.4}, "energy_without_thermal_terms_by_ωB97M-V_kJ_per_mol": -26.0, "centre": "Si2", "centre's_charge": 1.48, "centre's_neighbours": [{"atoms": "Si2–H4", "group": "H, which leaves", "length_ang": 1.464, "bond_order": 0.88, "charge": -0.19}, {"atoms": "Si2–F1", "group": "F", "length_ang": 1.638, "bond_order": 0.59, "charge": -0.61, "hydrogen_bonds_accepted": 0, "angle_from_the_leaving_atom": 103}, {"atoms": "Si2–F3", "group": "F", "length_ang": 1.619, "bond_order": 0.62, "charge": -0.59, "hydrogen_bonds_accepted": 0, "angle_from_the_leaving_atom": 113}, {"atoms": "Si2–H10", "group": "H", "length_ang": 1.463, "bond_order": 0.88, "charge": -0.2, "angle_from_the_leaving_atom": 123}]}, {"point": "saddle 1", "what": "Between the two ends of its descents, Si2–O5 forms and H11 moves from O5 to O7.", "unstable_mode_per_cm": "373i", "that_mode_mostly_changes": ["O5–H11", "O7–H11"], "free_energy_at_25_C_kJ_per_mol": {"ωB97M-V": 37.1, "PBE0-D3(BJ)": 31.7, "r²SCAN-D4": 23.5, "LC-ωPBE-D3(BJ)": 34.2, "CCSD(T)": 48.9, "ωB97M-V in C-PCM": 42.8}, "energy_without_thermal_terms_by_ωB97M-V_kJ_per_mol": -8.9, "centre": "Si2", "centre's_charge": 1.46, "centre's_neighbours": [{"atoms": "Si2–H4", "group": "H, which leaves", "length_ang": 1.476, "bond_order": 0.86, "charge": -0.23}, {"atoms": "Si2–F1", "group": "F", "length_ang": 1.684, "bond_order": 0.52, "charge": -0.65, "hydrogen_bonds_accepted": 0, "angle_from_the_leaving_atom": 95}, {"atoms": "Si2–F3", "group": "F", "length_ang": 1.642, "bond_order": 0.58, "charge": -0.6, "hydrogen_bonds_accepted": 0, "angle_from_the_leaving_atom": 117}, {"atoms": "Si2–O5", "group": "O(O)", "length_ang": 1.98, "bond_order": 0.35, "charge": -0.43, "hydrogen_bonds_accepted": 2, "angle_from_the_leaving_atom": 87}, {"atoms": "Si2–H10", "group": "H", "length_ang": 1.472, "bond_order": 0.87, "charge": -0.22, "angle_from_the_leaving_atom": 123}], "other_changing_bonds": [{"atoms": "O5–H11", "length_ang": 1.248, "bond_order": 0.38}, {"atoms": "O7–H11", "length_ang": 1.172, "bond_order": 0.45}]}, {"point": "intermediate 1", "what": "an adduct", "molecules": "SiH₃O₂F₂⁻ + H₃O⁺ + 2 H₂O", "free_energy_at_25_C_kJ_per_mol": {"ωB97M-V": 30.9, "PBE0-D3(BJ)": 27.2, "r²SCAN-D4": 18.7, "LC-ωPBE-D3(BJ)": 30.3, "CCSD(T)": 41.6, "ωB97M-V in C-PCM": 38.2}, "energy_without_thermal_terms_by_ωB97M-V_kJ_per_mol": -19.5, "centre": "Si2", "centre's_charge": 1.45, "centre's_neighbours": [{"atoms": "Si2–H4", "group": "H, which leaves", "length_ang": 1.484, "bond_order": 0.83, "charge": -0.23}, {"atoms": "Si2–F1", "group": "F", "length_ang": 1.706, "bond_order": 0.49, "charge": -0.66, "hydrogen_bonds_accepted": 0, "angle_from_the_leaving_atom": 92}, {"atoms": "Si2–F3", "group": "F", "length_ang": 1.665, "bond_order": 0.56, "charge": -0.59, "hydrogen_bonds_accepted": 1, "angle_from_the_leaving_atom": 116}, {"atoms": "Si2–O5", "group": "O(O)", "length_ang": 1.845, "bond_order": 0.47, "charge": -0.51, "hydrogen_bonds_accepted": 1, "angle_from_the_leaving_atom": 82}, {"atoms": "Si2–H10", "group": "H", "length_ang": 1.478, "bond_order": 0.86, "charge": -0.23, "angle_from_the_leaving_atom": 130}]}, {"point": "saddle 2", "what": "Between the two ends of its descents, Si2–O5 forms, H4–O6 forms, Si2–H4 breaks, O5–O6 breaks and H15 moves from O8 to O5.", "unstable_mode_per_cm": "555i", "that_mode_mostly_changes": ["H4–O6", "O5–O6"], "free_energy_at_25_C_kJ_per_mol": {"ωB97M-V": 84.7, "PBE0-D3(BJ)": 68.7, "r²SCAN-D4": 35.6, "LC-ωPBE-D3(BJ)": 99.2, "CCSD(T)": 88.2, "ωB97M-V in C-PCM": 88.1}, "energy_without_thermal_terms_by_ωB97M-V_kJ_per_mol": 39.4, "centre": "Si2", "centre's_charge": 1.53, "centre's_neighbours": [{"atoms": "Si2–H4", "group": "H, which leaves", "length_ang": 1.56, "bond_order": 0.61, "charge": -0.2}, {"atoms": "Si2–F1", "group": "F", "length_ang": 1.651, "bond_order": 0.57, "charge": -0.62, "hydrogen_bonds_accepted": 0, "angle_from_the_leaving_atom": 92}, {"atoms": "Si2–F3", "group": "F", "length_ang": 1.683, "bond_order": 0.52, "charge": -0.61, "hydrogen_bonds_accepted": 1, "angle_from_the_leaving_atom": 160}, {"atoms": "Si2–O5", "group": "OH₂(O)", "length_ang": 2.876, "bond_order": 0.04, "charge": -0.39, "hydrogen_bonds_accepted": 0, "angle_from_the_leaving_atom": 97}, {"atoms": "Si2–O6", "group": "O(O)", "length_ang": 1.71, "bond_order": 0.65, "charge": -0.53, "hydrogen_bonds_accepted": 0, "angle_from_the_leaving_atom": 67}, {"atoms": "Si2–H10", "group": "H", "length_ang": 1.477, "bond_order": 0.84, "charge": -0.23, "angle_from_the_leaving_atom": 101}], "other_changing_bonds": [{"atoms": "H4–O6", "length_ang": 1.808, "bond_order": 0.17}, {"atoms": "O5–O6", "length_ang": 1.631, "bond_order": 0.75}, {"atoms": "O5–H15", "length_ang": 1.05, "bond_order": 0.61}, {"atoms": "O8–H15", "length_ang": 1.473, "bond_order": 0.22}]}, {"point": "the products' complex", "molecules": "SiH₂OF₂ + 4 H₂O", "free_energy_at_25_C_kJ_per_mol": {"ωB97M-V": -437.8, "PBE0-D3(BJ)": -437.7, "r²SCAN-D4": -442.5, "LC-ωPBE-D3(BJ)": -438.2, "CCSD(T)": -445.2, "ωB97M-V in C-PCM": -437.9}, "energy_without_thermal_terms_by_ωB97M-V_kJ_per_mol": -489.4, "centre": "Si2", "centre's_charge": 1.8, "centre's_neighbours": [{"atoms": "Si2–H4", "group": "H(O), which leaves", "length_ang": 2.997, "bond_order": 0, "charge": 0.39}, {"atoms": "Si2–F1", "group": "F", "length_ang": 1.613, "bond_order": 0.62, "charge": -0.58, "hydrogen_bonds_accepted": 0}, {"atoms": "Si2–F3", "group": "F", "length_ang": 1.607, "bond_order": 0.63, "charge": -0.58, "hydrogen_bonds_accepted": 0}, {"atoms": "Si2–O5", "group": "OH", "length_ang": 1.601, "bond_order": 0.85, "charge": -0.92, "hydrogen_bonds_accepted": 0}, {"atoms": "Si2–H10", "group": "H", "length_ang": 1.459, "bond_order": 0.87, "charge": -0.19}], "imaginary_modes_counted_as_real_per_cm": ["17i"]}], "barrier": {"at_25_C_kJ_per_mol": {"ωB97M-V": 84.7, "PBE0-D3(BJ)": 68.7, "r²SCAN-D4": 35.6, "LC-ωPBE-D3(BJ)": 99.2, "CCSD(T)": 88.2, "ωB97M-V in C-PCM": 88.1}, "range_over_the_methods_kJ_per_mol": 63.6, "that_range_as_percent_of_ωB97M-V's_barrier": 75, "by_ωB97M-V_it_runs": "from the separate reactants to saddle 2", "its_parts_by_ωB97M-V_kJ_per_mol": {"energy_in_a_vacuum": 21.9, "the_continuum": 17.5, "zero_point_energy": -1.8, "thermal_enthalpy": -0.2, "minus_T_times_entropy": 47.4}, "the_same_rise_by_the_structures'_B3LYP-D4_kJ_per_mol": 70.8}, "rates": [{"celsius": 25, "barrier_by_ωB97M-V_kJ_per_mol": 84.7, "log10_of_the_rate_per_second_with_1_mol_per_L_of_etchant": {"ωB97M-V": -2.1, "PBE0-D3(BJ)": 0.7, "r²SCAN-D4": 6.6, "LC-ωPBE-D3(BJ)": -4.6, "CCSD(T)": -2.7, "ωB97M-V in C-PCM": -2.6}, "log10_of_the_dilute_rate_constant_from_the_separate_reactants_by_ωB97M-V_L_per_mol_s": -2.1}, {"celsius": 80, "barrier_by_ωB97M-V_kJ_per_mol": 94.2, "log10_of_the_rate_per_second_with_1_mol_per_L_of_etchant": {"ωB97M-V": -1.1, "PBE0-D3(BJ)": 1.3, "r²SCAN-D4": 6.2, "LC-ωPBE-D3(BJ)": -3.2, "CCSD(T)": -1.6, "ωB97M-V in C-PCM": -1.6}}], "other_minima": [{"point": "intermediate 2", "what": "an adduct", "molecules": "SiH₄O₂F₂ + 3 H₂O", "free_energy_at_25_C_kJ_per_mol": {"ωB97M-V": 23.3, "PBE0-D3(BJ)": 22.1, "r²SCAN-D4": 17.9, "LC-ωPBE-D3(BJ)": 25.3, "CCSD(T)": 31.3, "ωB97M-V in C-PCM": 23.1}, "energy_without_thermal_terms_by_ωB97M-V_kJ_per_mol": -30.3, "centre": "Si2", "centre's_charge": 1.47, "centre's_neighbours": [{"atoms": "Si2–H4", "group": "H, which leaves", "length_ang": 1.47, "bond_order": 0.86, "charge": -0.21}, {"atoms": "Si2–F1", "group": "F", "length_ang": 1.637, "bond_order": 0.59, "charge": -0.59, "hydrogen_bonds_accepted": 1, "angle_from_the_leaving_atom": 114}, {"atoms": "Si2–F3", "group": "F", "length_ang": 1.661, "bond_order": 0.55, "charge": -0.63, "hydrogen_bonds_accepted": 0, "angle_from_the_leaving_atom": 98}, {"atoms": "Si2–O5", "group": "OH(O)", "length_ang": 2.097, "bond_order": 0.3, "charge": -0.39, "hydrogen_bonds_accepted": 0, "angle_from_the_leaving_atom": 78}, {"atoms": "Si2–H10", "group": "H", "length_ang": 1.466, "bond_order": 0.87, "charge": -0.21, "angle_from_the_leaving_atom": 127}]}], "net_reaction": {"about": "That bond's reaction with the neutral reagent, between separate molecules in the continuum with no explicit water, each at 1 mol/L but for water, which is pure. The path's own products may differ from these, as by taking up water. Against eight measured equilibria, ωB97M-V's net reactions are 28 kJ/mol (109%) too favourable for the four in which HF replaces a borate's OH, and 6 (47%) off on average for the rest.", "smiles": "F[SiH2]F + OO >> O + O[SiH](F)F", "free_energy_at_25_C_kJ_per_mol": {"ωB97M-V": -453.9, "PBE0-D3(BJ)": -448.0, "r²SCAN-D4": -452.2, "LC-ωPBE-D3(BJ)": -454.0, "CCSD(T)": -465.8, "ωB97M-V in C-PCM": -451.7}, "energy_without_thermal_terms_by_ωB97M-V_kJ_per_mol": -470.4}, "other_saddles_or_held_points": {"about": "These are the structures' own B3LYP-D4 energies, with no thermal terms, above the reactants' complex. None is on the paths above.", "list": [{"between": ["intermediate 2", "an adduct"], "is_a_saddle": true, "energy_kJ_per_mol": 5.1, "changing_bonds_ang": ["Si–O 2.83", "Si–O 2.78"]}, {"between": ["the reactants' complex", "intermediate 2"], "is_a_saddle": false, "energy_kJ_per_mol": 5.7, "changing_bonds_ang": ["H–O 2.57"]}, {"between": ["an adduct", "an adduct"], "is_a_saddle": true, "energy_kJ_per_mol": 6.0, "changing_bonds_ang": ["O–H 1.21", "O–H 1.20"]}, {"between": ["the reactants' complex", "an adduct"], "is_a_saddle": false, "energy_kJ_per_mol": 12.3, "changing_bonds_ang": ["H–O 2.77"]}]}, "starts_in_the_search": 8372, "series": ["Si–H, with H or F on the centre, in which what changes is the number of F groups on the centre", "SiHF₂–H with each etchant"], "structures_ang": {"the separate cluster": ["F -1.244 -0.933 -0.143", "Si 0.039 0.036 -0.063", "F 0.400 0.158 1.502", "H 1.159 -0.624 -0.744", "H -0.354 1.363 -0.552"], "the reactants' complex": ["F -3.080 -1.752 1.025", "Si -1.947 -1.263 -0.053", "F -2.895 -0.765 -1.267", "H -1.234 -2.506 -0.353", "O 0.990 -1.279 -1.638", "O -0.271 -0.592 -1.717", "O 1.434 -1.117 0.997", "O 0.468 1.902 -1.288", "O 0.912 1.579 1.422", "H -1.315 -0.133 0.629", "H 1.202 -1.255 -0.659", "H -0.018 0.378 -1.613", "H 2.350 -1.314 1.248", "H 1.304 -0.166 1.218", "H -0.236 2.551 -1.443", "H 0.605 1.892 -0.312", "H 0.126 1.714 1.976", "H 1.604 2.125 1.828"], "saddle 1": ["F 1.101 -3.801 -1.127", "Si 0.892 -2.295 -0.405", "F -0.057 -1.731 -1.622", "H 2.322 -1.928 -0.432", "O 0.563 -0.483 0.323", "O 1.306 -0.296 1.536", "O 0.737 1.589 -0.909", "O -2.102 0.206 0.940", "O -1.617 2.522 -0.410", "H 0.215 -2.800 0.800", "H 0.684 0.563 -0.346", "H 2.227 -0.194 1.228", "H -0.173 2.034 -0.767", "H 0.835 1.427 -1.863", "H -2.228 0.266 1.900", "H -1.187 -0.132 0.823", "H -1.910 1.760 0.154", "H -1.608 3.295 0.176"], "intermediate 1": ["F 1.818 -3.298 1.298", "Si 0.908 -1.855 1.347", "F 0.308 -2.127 -0.182", "H 2.133 -1.020 1.431", "O 0.074 -0.211 1.419", "O -1.374 -0.314 1.391", "O -1.756 2.753 -0.704", "O 0.468 1.441 -0.439", "O 0.710 -0.330 -2.306", "H 0.029 -2.354 2.425", "H 0.332 0.788 0.370", "H -1.616 0.038 2.265", "H -2.507 2.187 -0.460", "H -1.938 3.029 -1.617", "H 0.592 0.827 -1.244", "H -0.402 1.953 -0.569", "H 1.595 -0.394 -2.699", "H 0.627 -1.112 -1.726"], "saddle 2": ["F -1.261 2.023 -2.006", "Si -1.496 0.489 -1.442", "F -0.009 -0.012 -2.048", "H -2.569 0.979 -0.421", "O 0.017 -1.114 0.405", "O -1.217 -0.080 0.145", "O 2.394 1.288 -1.505", "O 1.914 0.433 1.008", "O -0.833 -2.312 2.528", "H -2.337 -0.304 -2.363", "H -0.326 -1.578 1.251", "H -1.100 -1.676 3.213", "H 2.324 2.243 -1.663", "H 1.564 0.911 -1.856", "H 0.793 -0.469 0.692", "H 1.617 1.164 1.573", "H 2.158 0.848 0.137", "H -1.634 -2.833 2.349"], "the products' complex": ["F 2.133 1.115 -0.026", "Si 2.089 0.090 -1.271", "F 3.230 -0.984 -0.911", "H -0.862 0.520 -1.564", "O 0.652 -0.604 -1.398", "O -0.246 -2.184 0.398", "O -0.658 1.897 1.103", "O -1.180 -0.515 2.291", "O -1.529 1.227 -1.442", "H 2.460 0.812 -2.483", "H 0.280 -1.254 -0.693", "H -0.985 -2.733 0.091", "H 0.304 1.928 0.972", "H -0.974 0.384 1.927", "H -0.618 -1.612 1.126", "H -0.693 -0.571 3.127", "H -2.384 0.770 -1.449", "H -1.017 1.717 0.200"], "intermediate 2": ["F -1.633 0.770 -0.963", "Si -0.691 2.029 -1.416", "F -1.780 2.698 -2.477", "H 0.354 1.680 -2.390", "O 0.803 1.241 -0.174", "O 0.628 1.238 1.250", "O -1.279 -0.684 1.433", "O 0.293 -2.768 0.503", "O 1.902 -0.990 -0.743", "H -0.653 3.116 -0.433", "H 1.261 0.340 -0.401", "H -0.074 0.545 1.398", "H -1.861 -0.730 2.209", "H -1.841 -0.383 0.698", "H 0.708 -3.240 1.242", "H -0.316 -2.118 0.923", "H 1.380 -1.700 -0.279", "H 2.799 -1.046 -0.380"]}, "run_times": ["search by a learned potential (OrbMol-v2) plus a model of solvation, 2 runs (13 to 18 atoms): 121 to 1,036 s each on 16 vCPUs (AMD EPYC, Intel Xeon).", "convergence of saddles, with the descents to their ends, by B3LYP-D4 in C-PCM water, in PySCF, 6 runs (18 atoms): 265 to 1,717 s each on 4 vCPUs (AMD EPYC, Intel Xeon).", "relaxation of the lowest candidates by B3LYP-D4 in C-PCM water, in PySCF, 11 runs (3 to 18 atoms): 17 to 717 s each on 4 vCPUs (AMD EPYC, Intel Xeon).", "vibrations by B3LYP-D4 in C-PCM water, in PySCF, 6 runs (18 atoms): 219 to 375 s each on 16 vCPUs (AMD EPYC, Intel Xeon).", "def2-TZVPD single points in PySCF, in four functionals in SMD water, and in ωB97M-V also in C-PCM and a vacuum, 13 runs (3 to 18 atoms): 18 to 428 s each on 4 vCPUs (AMD EPYC, Intel Xeon).", "search by a learned potential (OrbMol-v2) plus a model of solvation, 4 runs (3 to 6 atoms): 10 to 119 s each on 4 vCPUs (AMD EPYC).", "vibrations by B3LYP-D4 in C-PCM water, in PySCF, 5 runs (3 to 13 atoms): 7 to 184 s each on 4 vCPUs (AMD EPYC, Intel Xeon)."]}